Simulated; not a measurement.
{"material": "ErBi on AlN(10-10)", "family": "contacts to nitride semiconductors", "design": {"semiconductor": "AlN", "face": "(10-10)", "contact": "ErBi"}, "name": "ErBi on AlN(10-10)", "semiconductor": "AlN", "semiconductor_face": "(10-10)", "contact": "ErBi", "contact_structure": "relaxed from COD 1539423", "contact_space_group": "Fm-3m", "spin": "none, so any magnetic order is left out", "terminating_element": null, "segregated_element": null, "method": "Periodic cells of alternating semiconductor and contact, each with two interfaces and its own orientation of the contact, which takes the strain. The learned potential PET-MAD chose each cell's endings and arrangement. Our DFT code then relaxed all but the semiconductor's middle in r²SCAN (PAW, 480 eV). A barrier joins r²SCAN's Fermi level to the bulk's HSE06 band edges through the electrostatic potential in that middle, with spin–orbit coupling in the valence edge. It and the interface energy are means of the cell's two interfaces. The interface energy is against the bulk semiconductor and the strained contact, whose strain energy is the learned potential's, at the chemical potentials given, which are in the middle of any range that is left free, and against the pure element for any added atoms. That with no reservoir has each cell at the potentials that favour it least, of those that the two crystals allow. A relaxation has settled once its forces are under 0.12 eV/Å and the next step promises under 0.03 eV, or once they are under 0.35 eV/Å and two steps have gained under 0.03 eV.", "check_against_measurements": {"summary": "This method failed its comparison with measurements on such contacts. Against published electron barriers of 13 contacts on GaN and AlN, it was 1.16 eV off (root mean square), though studies of n-type and p-type layers differ by more than that among themselves. Within one study, the difference between two contacts was 1.00 eV off, which is worse than the 0.42 eV of predicting none. AlGaN₂, BN, most compounds and interface energies are unchecked. That comparison came before the search was made to favour stoichiometric faces, and a rerun of most of its cases was still worse than predicting none. The calculated gaps of GaN and AlN are 3.15 and 5.61 eV, against a measured 3.43 (Liu et al., MRS Proceedings) and 6.02 (Physical Review B 82, 075208, 2010). So these values are this method's, and aren't known to be a real contact's.", "properties": {}}, "known_limit": "Where our DFT code holds a lanthanide's 4f shell in the core, it uses pslibrary's PAW files with an added f projector. That projector was set by agreement with VASP, so a repeat in VASP isn't wholly independent.", "notes": ["with one cell, the barrier is that of the arrangement found, and another search could give a different one", "the 4f electrons of Er are held in the core, as for a trivalent atom", "every interface is clean and at 0 K; the search lets the outer 3 to 4 Å of each crystal mix, which for a reactive metal can take up most or all of the contact, as that may be only 11 Å thick", "the search is short and can miss the lowest arrangement, and the barriers have no image lowering or band bending", "the k-mesh is shifted to leave out the zone's centre, so states at a band's very edge aren't sampled; a negative barrier means that the Fermi level lies in the band, and its size is rough", "VASP supplied the band edges' small steps from the k-mesh to the true extrema, and the spin–orbit shift", "the learned potential was given Y in place of Er", "in choosing the cells, any more or less N than a stoichiometric face has was priced at whichever end of the semiconductor's range of chemical potentials favours it least"], "electron_barrier_eV": 2.23, "hole_barrier_eV": 3.38, "hse06_band_gap_eV": 5.61, "interface_energy_J_per_m2": 1.92, "interface_energy_with_no_reservoir_J_per_m2": 1.92, "values_are": "means over the cells", "cells_without_a_result": 0, "barrier_standard_error_eV": 0.27, "barrier_standard_error_is": "from the 0.27 eV by which such a contact's cells usually scatter", "chemical_potentials_against_the_elements_eV": {"Al": -1.63, "N": -1.63, "Er": -1.06, "Bi": -1.06}, "cells": [{"contact_face": "(100)", "contact_strains_percent": [6.1, -0.6], "area_angstrom2": 61.8, "formula": "Al70Bi15Er15N70", "electron_barrier_eV": 2.23, "hole_barrier_eV": 3.38, "interface_energy_J_per_m2": 1.92, "rough_electron_barriers_at_the_semiconductors_upper_and_lower_faces_from_the_field_in_its_middle_eV": [2.09, 2.37], "k_mesh": [4, 4, 1], "largest_force_eV_per_angstrom": 0.082, "relaxation_settled": true, "thickest_mixed_layer_angstrom": 0.0, "contact_atoms": 30, "contact_atoms_over_3.6_angstrom_from_the_semiconductors": 18, "structure_from_the_learned_potential": {"lattice_angstrom": [[-6.212, 0.0, 0.0], [-3.106, -9.947, 0.0], [1.576, -0.812, 39.97]], "species": ["Bi", "Bi", "Er", "Er", "Bi", "Er", "N", "N", "N", "Al", "Al", "Al", "N", "N", "Al", "Al", "Al", "Al", "N", "N", "Al", "Al", "N", "N", "N", "N", "Al", "Al", "N", "N", "N", "Al", "Al", "N", "Al", "Al", "Al", "N", "Al", "N", "Al", "N", "Al", "N", "Al", "N", "Al", "N", "Al", "N", "Al", "N", "Al", "N", "Al", "N", "Al", "N", "Al", "N", "Al", "N", "Al", "N", "Al", "N", "Al", "N", "Al", "N", "Al", "N", "Al", "N", "Al", "N", "Al", "N", "Al", "N", "Al", "N", "Al", "N", "Al", "N", "Al", "N", "Al", "N", "Al", "N", "Al", "N", "Al", "N", "Al", "N", "Al", "N", "Al", "N", "Al", "N", "Al", "N", "Al", "N", "Al", "N", "Al", "N", "Al", "N", "Al", "N", "Al", "Al", "N", "Al", "Al", "N", "N", "N", "Al", "Al", "N", "N", "N", "N", "Al", "Al", "N", "N", "Al", "Al", "Al", "Al", "N", "N", "Al", "N", "Al", "Al", "N", "N", "Er", "Bi", "Er", "Er", "Bi", "Bi", "Er", "Bi", "Er", "Bi", "Er", "Bi", "Er", "Bi", "Er", "Bi", "Er", "Bi", "Er", "Bi", "Er", "Bi", "Er", "Bi"], "cartesian_positions_angstrom": [[-3.14, -4.685, -13.877], [-6.21, -1.144, -13.643], [-3.104, -1.74, -13.494], [-3.111, -7.689, -13.448], [-6.214, -8.196, -13.366], [-6.214, -4.816, -11.938], [-6.214, -7.002, -11.299], [-3.107, -6.924, -11.266], [-3.11, -1.788, -11.22], [-3.106, -5.029, -11.175], [-3.109, 0.05, -11.026], [-6.215, -0.302, -10.997], [-1.58, -4.34, -10.375], [-4.634, -4.342, -10.374], [-7.784, -7.477, -10.345], [-4.642, -7.476, -10.345], [-1.57, -2.463, -10.288], [-4.642, -2.464, -10.284], [-7.812, -9.378, -10.264], [-4.618, -9.377, -10.266], [-7.755, -4.957, -8.562], [-4.67, -4.957, -8.56], [-7.763, -6.859, -8.569], [-4.661, -6.859, -8.568], [-1.565, -1.889, -8.49], [-4.648, -1.891, -8.489], [-1.548, 0.002, -8.447], [-4.666, 0.002, -8.446], [-6.213, -4.379, -7.651], [-3.107, -4.392, -7.65], [-6.213, -9.335, -7.614], [-6.212, -7.432, -7.635], [-3.106, -7.43, -7.634], [-3.107, -9.338, -7.6], [-6.213, -2.489, -7.61], [-3.106, -2.5, -7.594], [-3.106, -4.963, -5.831], [-3.106, -6.859, -5.844], [-6.212, -4.959, -5.83], [-6.212, -6.857, -5.846], [-3.106, -9.934, -5.804], [-6.212, -1.887, -5.834], [-6.212, -9.932, -5.809], [-3.106, -1.885, -5.827], [-4.659, -7.446, -4.931], [-4.659, -9.345, -4.931], [-7.765, -7.446, -4.931], [-7.765, -9.345, -4.931], [-1.553, -2.472, -4.931], [-1.553, -4.371, -4.931], [-4.659, -2.472, -4.931], [-4.659, -4.371, -4.931], [-1.553, -4.959, -3.138], [-7.765, -6.858, -3.138], [-4.659, -4.959, -3.138], [-4.659, -6.858, -3.138], [-7.765, -9.932, -3.138], [-4.659, -1.885, -3.138], [-4.659, -9.932, -3.138], [-1.553, -1.885, -3.138], [-3.106, -7.446, -2.242], [-3.106, -9.345, -2.242], [-6.212, -7.446, -2.242], [-6.212, -9.345, -2.242], [-6.212, -2.472, -2.242], [-6.212, -4.371, -2.242], [-3.106, -2.472, -2.242], [-3.106, -4.371, -2.242], [-6.212, -4.959, -0.448], [-6.212, -6.858, -0.448], [-3.106, -4.959, -0.448], [-3.106, -6.858, -0.448], [-6.212, -9.932, -0.448], [-3.106, -1.885, -0.448], [-3.106, -9.932, -0.448], [-6.212, -1.885, -0.448], [-7.765, -7.446, 0.448], [-7.765, -9.345, 0.448], [-4.659, -7.446, 0.448], [-4.659, -9.345, 0.448], [-4.659, -2.472, 0.448], [-4.659, -4.371, 0.448], [-1.553, -2.472, 0.448], [-1.553, -4.371, 0.448], [-4.659, -4.959, 2.242], [-4.659, -6.858, 2.242], [-1.553, -4.959, 2.242], [-7.765, -6.858, 2.242], [-4.659, -9.932, 2.242], [-1.553, -1.885, 2.242], [-7.765, -9.932, 2.242], [-4.659, -1.885, 2.242], [-6.212, -7.446, 3.138], [-6.212, -9.345, 3.138], [-3.106, -7.446, 3.138], [-3.106, -9.345, 3.138], [-3.106, -2.472, 3.138], [-3.106, -4.371, 3.138], [-6.212, -2.472, 3.138], [-6.212, -4.371, 3.138], [-3.106, -4.959, 4.931], [-3.106, -6.858, 4.931], [-6.212, -4.959, 4.931], [-6.212, -6.858, 4.931], [-3.106, -9.932, 4.931], [-6.212, -1.885, 4.931], [-6.212, -9.932, 4.931], [-3.106, -1.885, 4.931], [-4.659, -7.451, 5.794], [-4.659, -9.35, 5.838], [-7.764, -7.446, 5.807], [-7.765, -9.344, 5.82], [-1.553, -2.469, 5.835], [-1.553, -4.37, 5.854], [-4.659, -2.473, 5.832], [-4.659, -4.369, 5.852], [-4.658, -0.016, 7.579], [-1.552, -0.006, 7.617], [-4.658, -6.84, 7.584], [-4.658, -4.942, 7.629], [-7.764, -4.947, 7.638], [-7.764, -6.844, 7.618], [-4.658, -1.913, 7.653], [-1.552, -1.898, 7.66], [-3.122, -7.47, 8.425], [-6.194, -7.469, 8.426], [-3.083, -9.351, 8.481], [-6.233, -9.35, 8.481], [-3.093, -4.368, 8.591], [-6.224, -4.368, 8.592], [-3.093, -2.455, 8.585], [-6.222, -2.454, 8.586], [-6.13, -6.892, 10.237], [-3.186, -6.893, 10.236], [-3.18, 0.044, 10.272], [-6.133, 0.045, 10.273], [-3.192, -5.03, 10.326], [-6.121, -5.028, 10.329], [-3.147, -1.854, 10.386], [-6.166, -1.853, 10.386], [-7.764, -7.356, 10.964], [-4.658, -9.51, 11.057], [-4.658, -7.665, 11.15], [-4.656, -2.527, 11.185], [-7.763, -9.17, 11.258], [-4.655, -4.403, 11.238], [-1.549, -1.652, 12.016], [-7.758, -5.145, 12.84], [-4.654, -4.884, 13.493], [-7.75, -8.864, 13.601], [-4.669, -1.875, 13.862], [-4.645, -7.984, 13.878], [-4.653, -8.482, 16.89], [-4.66, -5.09, 16.784], [-7.767, -5.016, 16.928], [-1.544, -1.807, 16.866], [-4.649, -1.806, 16.921], [-7.758, -8.38, 16.841], [-7.757, -8.445, 20.01], [-7.759, -5.1, 19.973], [-4.654, -5.087, 20.012], [-4.651, -1.774, 20.058], [-1.545, -1.762, 20.041], [-4.651, -8.407, 20.033], [-4.655, -8.339, 23.119], [-4.645, -5.115, 23.172], [-7.751, -5.144, 23.074], [-1.543, -1.713, 23.289], [-4.65, -1.844, 23.181], [-7.758, -8.462, 23.216]]}, "structure_relaxed_in_r2scan": {"lattice_angstrom": [[-6.212, 0.0, 0.0], [-3.106, -9.947, 0.0], [1.561, -0.856, 39.87]], "species": ["Bi", "Bi", "Er", "Er", "Bi", "Er", "N", "N", "N", "Al", "Al", "Al", "N", "N", "Al", "Al", "Al", "Al", "N", "N", "Al", "Al", "N", "N", "N", "N", "Al", "Al", "N", "N", "N", "Al", "Al", "N", "Al", "Al", "Al", "N", "Al", "N", "Al", "N", "Al", "N", "Al", "N", "Al", "N", "Al", "N", "Al", "N", "Al", "N", "Al", "N", "Al", "N", "Al", "N", "Al", "N", "Al", "N", "Al", "N", "Al", "N", "Al", "N", "Al", "N", "Al", "N", "Al", "N", "Al", "N", "Al", "N", "Al", "N", "Al", "N", "Al", "N", "Al", "N", "Al", "N", "Al", "N", "Al", "N", "Al", "N", "Al", "N", "Al", "N", "Al", "N", "Al", "N", "Al", "N", "Al", "N", "Al", "N", "Al", "N", "Al", "N", "Al", "N", "Al", "Al", "N", "Al", "Al", "N", "N", "N", "Al", "Al", "N", "N", "N", "N", "Al", "Al", "N", "N", "Al", "Al", "Al", "Al", "N", "N", "Al", "N", "Al", "Al", "N", "N", "Er", "Bi", "Er", "Er", "Bi", "Bi", "Er", "Bi", "Er", "Bi", "Er", "Bi", "Er", "Bi", "Er", "Bi", "Er", "Bi", "Er", "Bi", "Er", "Bi", "Er", "Bi"], "cartesian_positions_angstrom": [[-3.102, -4.633, -13.846], [-6.223, -1.061, -13.622], [-3.117, -1.688, -13.531], [-3.102, -7.634, -13.468], [-6.206, -8.143, -13.364], [-6.212, -4.849, -11.874], [-6.212, -6.957, -11.244], [-3.106, -6.922, -11.267], [-3.108, -1.775, -11.243], [-3.106, -5.021, -11.198], [-3.106, 0.074, -11.073], [-6.213, -0.239, -11.047], [-1.582, -4.328, -10.362], [-4.631, -4.328, -10.362], [-7.787, -7.468, -10.353], [-4.637, -7.468, -10.353], [-1.574, -2.445, -10.307], [-4.641, -2.445, -10.306], [-7.801, -9.368, -10.261], [-4.624, -9.368, -10.26], [-7.756, -4.951, -8.573], [-4.669, -4.951, -8.573], [-7.765, -6.853, -8.554], [-4.659, -6.853, -8.554], [-1.568, -1.888, -8.488], [-4.645, -1.888, -8.487], [-1.551, 0.006, -8.468], [-4.662, 0.006, -8.468], [-6.212, -4.376, -7.642], [-3.106, -4.388, -7.638], [-6.212, -9.332, -7.607], [-6.212, -7.429, -7.644], [-3.106, -7.43, -7.64], [-3.106, -9.336, -7.598], [-6.212, -2.483, -7.623], [-3.106, -2.496, -7.603], [-3.106, -4.964, -5.841], [-3.106, -6.86, -5.834], [-6.212, -4.959, -5.842], [-6.212, -6.857, -5.836], [-3.106, -9.934, -5.818], [-6.212, -1.886, -5.827], [-6.212, -9.932, -5.821], [-3.106, -1.884, -5.817], [-4.659, -7.446, -4.931], [-4.659, -9.345, -4.931], [-7.765, -7.446, -4.931], [-7.765, -9.345, -4.931], [-1.553, -2.472, -4.931], [-1.553, -4.371, -4.931], [-4.659, -2.472, -4.931], [-4.659, -4.371, -4.931], [-1.553, -4.959, -3.138], [-7.765, -6.858, -3.138], [-4.659, -4.959, -3.138], [-4.659, -6.858, -3.138], [-7.765, -9.932, -3.138], [-4.659, -1.885, -3.138], [-4.659, -9.932, -3.138], [-1.553, -1.885, -3.138], [-3.106, -7.446, -2.242], [-3.106, -9.345, -2.242], [-6.212, -7.446, -2.242], [-6.212, -9.345, -2.242], [-6.212, -2.472, -2.242], [-6.212, -4.371, -2.242], [-3.106, -2.472, -2.242], [-3.106, -4.371, -2.242], [-6.212, -4.959, -0.448], [-6.212, -6.858, -0.448], [-3.106, -4.959, -0.448], [-3.106, -6.858, -0.448], [-6.212, -9.932, -0.448], [-3.106, -1.885, -0.448], [-3.106, -9.932, -0.448], [-6.212, -1.885, -0.448], [-7.765, -7.446, 0.448], [-7.765, -9.345, 0.448], [-4.659, -7.446, 0.448], [-4.659, -9.345, 0.448], [-4.659, -2.472, 0.448], [-4.659, -4.371, 0.448], [-1.553, -2.472, 0.448], [-1.553, -4.371, 0.448], [-4.659, -4.959, 2.242], [-4.659, -6.858, 2.242], [-1.553, -4.959, 2.242], [-7.765, -6.858, 2.242], [-4.659, -9.932, 2.242], [-1.553, -1.885, 2.242], [-7.765, -9.932, 2.242], [-4.659, -1.885, 2.242], [-6.212, -7.446, 3.138], [-6.212, -9.345, 3.138], [-3.106, -7.446, 3.138], [-3.106, -9.345, 3.138], [-3.106, -2.472, 3.138], [-3.106, -4.371, 3.138], [-6.212, -2.472, 3.138], [-6.212, -4.371, 3.138], [-3.106, -4.959, 4.931], [-3.106, -6.858, 4.931], [-6.212, -4.959, 4.931], [-6.212, -6.858, 4.931], [-3.106, -9.932, 4.931], [-6.212, -1.885, 4.931], [-6.212, -9.932, 4.931], [-3.106, -1.885, 4.931], [-4.659, -7.452, 5.81], [-4.659, -9.351, 5.832], [-7.765, -7.445, 5.819], [-7.765, -9.344, 5.809], [-1.553, -2.469, 5.849], [-1.553, -4.371, 5.846], [-4.659, -2.476, 5.842], [-4.659, -4.373, 5.845], [-4.658, -0.016, 7.584], [-1.552, -0.005, 7.634], [-4.658, -6.844, 7.582], [-4.658, -4.944, 7.646], [-7.764, -4.948, 7.65], [-7.764, -6.844, 7.608], [-4.658, -1.913, 7.641], [-1.552, -1.899, 7.656], [-3.117, -7.466, 8.451], [-6.2, -7.466, 8.451], [-3.08, -9.349, 8.47], [-6.237, -9.349, 8.47], [-3.094, -4.371, 8.589], [-6.223, -4.371, 8.59], [-3.098, -2.458, 8.601], [-6.219, -2.458, 8.601], [-6.141, -6.894, 10.238], [-3.175, -6.894, 10.238], [-3.192, 0.052, 10.282], [-6.124, 0.052, 10.282], [-3.194, -5.028, 10.353], [-6.121, -5.028, 10.354], [-3.159, -1.848, 10.372], [-6.158, -1.848, 10.373], [-7.764, -7.331, 11.028], [-4.658, -9.523, 11.02], [-4.658, -7.676, 11.156], [-4.658, -2.52, 11.219], [-7.764, -9.163, 11.264], [-4.657, -4.401, 11.258], [-1.553, -1.642, 11.951], [-7.761, -5.117, 12.838], [-4.657, -4.88, 13.5], [-7.767, -8.886, 13.595], [-4.663, -1.873, 13.848], [-4.666, -7.976, 13.847], [-4.657, -8.38, 16.874], [-4.656, -5.011, 16.785], [-7.762, -4.943, 16.931], [-1.552, -1.738, 16.819], [-4.657, -1.768, 16.966], [-7.764, -8.332, 16.795], [-7.762, -8.408, 19.965], [-7.761, -5.056, 19.926], [-4.655, -5.03, 19.965], [-4.655, -1.719, 20.043], [-1.55, -1.721, 19.99], [-4.656, -8.37, 19.974], [-4.656, -8.28, 23.014], [-4.656, -5.074, 23.114], [-7.762, -5.133, 22.975], [-1.549, -1.7, 23.219], [-4.655, -1.777, 23.128], [-7.762, -8.402, 23.129]]}}], "run_times": ["structure search with the learned potential PET-MAD (170 atoms): 533 s on 16 vCPUs (AMD EPYC).", "r²SCAN relaxation in our DFT code (170 atoms): 174 s on 16 vCPUs (Intel Xeon).", "r²SCAN single point in our DFT code (170 atoms): 517 s on 16 vCPUs (Intel Xeon)."]}